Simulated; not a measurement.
{"formula": "NiPd5", "space_group": "P4/mmm", "property": "relaxed structure and formation energy", "method": {"name": "r²SCAN", "program": "dft", "known_error": "On magnetic metals in our tests, it missed measured formation enthalpies by 0.08 eV per atom and volumes by 2% on average."}, "notes": ["A learned potential took the relaxation's first steps, and DFT finished it. No distortion of lower symmetry was looked for, except any that an order of spins or orbitals brings, so the crystal may be unstable against one.", "The hull is built from a list of measured and predicted phases of these elements, in the same method. Most of those were relaxed by a learned potential and then loosely by DFT, which in a few left the potential's cell as it was.", "In our tests the cohesive energies of 22 transition metals missed by 0.4 eV per atom on average, and a compound carries its elements' errors in proportion.", "The states at the Fermi level are averaged over about 0.1 eV.", "A label such as Pd1 counts that element's sites, in the structure's order.", "The formation energy is relative to ferromagnetic fcc Ni and fcc Pd (ferromagnetic in r²SCAN, unlike the real metal; the moments lower it by about 10 meV per atom).", "Our list of phases has no other structure of this formula, so none was compared.", "r²SCAN can give a metal moments that are too large, or that the real one lacks, and can choose the wrong order."], "structure": {"cell": {"a": 2.753, "c": 11.313}, "sites": [["Ni", "1a", 0, 0, 0], ["Pd", "1d", 0.5, 0.5, 0.5], ["Pd", "2g", 0, 0, 0.3252], ["Pd", "2h", 0.5, 0.5, 0.1483]], "relaxed_in": "r²SCAN", "before_relaxation": {"source": "a calculated one from the Alexandria database", "space_group": "P4/mmm", "cell": {"a": 2.772, "c": 11.532}, "sites": [["Ni", "1a", 0, 0, 0], ["Pd", "1d", 0.5, 0.5, 0.5], ["Pd", "2g", 0, 0, 0.3255], ["Pd", "2h", 0.5, 0.5, 0.1499]]}}, "values": {"formation_energy_eV_per_atom": -0.013, "energy_above_hull_meV_per_atom": 2, "cohesive_energy_eV_per_atom": 4.21, "band_gap_eV": 0.0, "states_at_fermi_level_per_eV_per_atom": 1.11, "unenhanced_sommerfeld_coefficient_mJ_per_K2_per_mol_of_atoms": 2.63, "density_g_per_cm3": 11.44, "volume_Å3_per_atom": 14.29, "magnetic_order": "ferromagnetic", "kind_of_order_is_decided_in_this_method": true, "net_moment_μB_per_formula_unit": 2.69, "dimensions_of_bonding": 3, "is_polar": false, "nearest_neighbours_Å": {"Ni–Pd": 2.57, "Pd–Pd": 2.75}, "neighbours": {"Ni": "8 Pd at 2.57 Å and 4 Ni at 2.75 Å [cuboctahedron]", "Pd1": "12 Pd (4 at 2.75 and 8 at 2.77 Å) [cuboctahedron]", "Pd2": "12 Pd (4 at 2.75, 4 at 2.77 and 4 at 2.79 Å) [cuboctahedron]", "Pd3": "4 Ni at 2.57 Å and 8 Pd (4 at 2.75 and 4 at 2.79 Å) [cuboctahedron]"}, "lowest_mixture_of_other_formulas": [{"formula": "NiPd3", "space_group": "P4/mmm", "share_of_atoms": 0.667, "formation_energy_eV_per_atom": -0.023, "structure_is_by_analogy": true}, {"formula": "Pd", "share_of_atoms": 0.333}], "energy_above_that_mixture_meV_per_atom": 2}, "notes_on_the_results": {"notes": ["The relaxed crystal is itself among the listed phases, one from Alexandria."]}, "run_times": {"relaxation_and_ground_state": ["The learned potential PET-OMat, first guess at the structure, which DFT may not use (6 atoms): 10 s on 4 vCPUs (AMD EPYC).", "r²SCAN single point, 10 runs: from 7 s (6 atoms, 512 k-points, light settings) to 84 s (6 atoms, 1,296 k-points, spin-polarised) on 4 vCPUs (Intel Xeon), summing to 7.2 min.", "r²SCAN single point, 8 runs (spin-polarised): from 10 s (12 atoms, 256 k-points, light settings) to 97 s (24 atoms, 324 k-points) on 16 vCPUs (AMD EPYC), summing to 5.7 min.", "r²SCAN relaxation, 3 runs (spin-polarised): from 42 s to 2.4 min (both of those: 12 atoms, 242 k-points, 5 steps) on 16 vCPUs (AMD EPYC), summing to 3.8 min.", "r²SCAN single point with band energies (6 atoms, 1,296 k-points, bands at 241 k-points, spin-polarised): 38 s on 16 vCPUs (Intel Xeon).", "Together these used 3.2 vCPU-hours."]}}